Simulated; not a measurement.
{"formula": "Ca2MgPt4Sb3", "space_group": "P-4m2", "property": "Mössbauer parameters", "of": {"nucleus": "121Sb"}, "method": {"name": "r²SCAN", "program": "dft", "known_error": "In our tests its isomer shifts missed 16 measured ones by 0.5 mm/s on average, and its quadrupole couplings missed 83 measured ones of various elements, three of them Sb's, by 10% in the median."}, "notes": ["The parameters are for atoms at rest. Velocities are for the γ ray of 37.13 keV. The coupling is eQVzz, for the ground level's tabulated quadrupole moment Q of −543 mb (Stone, IAEA, INDC(NDS)-0833, 2021). A site's number counts its element's sites in the structure's order.", "The isomer shift is against InSb, from the density at the nucleus by a straight line that is fitted to the measured shifts of 16 sites. In our tests that line put InSb itself at +0.47 mm/s, and not at zero. How well it ranks similar crystals hasn't been tested.", "Spin–orbit coupling is left out, which can move the gradients at and beside Pt and Sb. In our tests it moved some heavy elements' by next to nothing, and Bi's in Bi₂Se₃ by over half."], "caution": "Some of these results are doubtful; see the notes after them.", "structure": {"cell": {"a": 4.481, "c": 10.878}, "sites": [["Ca", "2g", 0, 0.5, 0.2615], ["Mg", "1a", 0, 0, 0], ["Pt", "1c", 0.5, 0.5, 0.5], ["Pt", "1d", 0, 0, 0.5], ["Pt", "2g", 0, 0.5, 0.8679], ["Sb", "1b", 0.5, 0.5, 0], ["Sb", "2g", 0, 0.5, 0.632]], "relaxed_in": "r²SCAN", "starting_structure": "a calculated one from the Alexandria database"}, "values": {"sites": {"Sb1": {"isomer_shift_mm_per_s": 2.13, "quadrupole_coupling_mm_per_s": -1.19, "Vzz_1e21_V_per_m2": 2.71, "asymmetry": 0, "Vzz_axis": "along c"}, "Sb2": {"isomer_shift_mm_per_s": 1.97, "quadrupole_coupling_mm_per_s": 0.81, "Vzz_1e21_V_per_m2": -1.84, "asymmetry": 0.46, "Vzz_axis": "along c (towards a neighbouring Pt)"}}, "mean_isomer_shift_mm_per_s": 2.03}, "ground_state": {"method": "r²SCAN", "program": "dft", "energy_above_hull_meV_per_atom": 76, "magnetic_order": "none"}, "notes_on_the_results": {"notes": ["At Sb2, a coarser mesh of k-points changes the quadrupole coupling by 0.05 mm/s.", "By Löwdin's projections, Sb1's valence shell holds 1.63 s and 3.87 p electrons, of which the p orbital along the axis of Vzz holds 1.24 electrons, and the two across it 1.32 each on average; Sb2's valence shell holds 1.58 s and 3.59 p electrons, of which the p orbital along the axis of Vzz holds 1.16 electrons, and the two across it 1.22 each on average. These counts move charge from anions to cations, so they compare only between sites with like neighbours, and to about 0.03 electron. In our tests an imbalance of under 0.2 electron followed the gradient poorly. In a few test crystals an s electron was worth about −19 mm/s of shift, and a p electron +1."]}, "run_times": {"this_property": ["r²SCAN single point with electric field gradients (10 atoms, 1,800 k-points): 16 s on 16 vCPUs (AMD EPYC).", "r²SCAN single point with electric field gradients (10 atoms, 784 k-points): 91 s on 4 vCPUs (Intel Xeon).", "r²SCAN single point (10 atoms, 384 k-points): 51 s on 4 vCPUs (Intel Xeon).", "Together these used 14 vCPU-minutes."]}}